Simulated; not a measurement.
{"formula": "Ga2Al2As2O9", "space_group": "Pbam", "property": "point defect", "of": {"defect": "Mg on Al's site"}, "method": {"name": "r²SCAN supercell at one k-point, searched from several starting structures in PBEsol, corrected for its size, and set against HSE06's band edges", "program": "VASP 6.6.1, with our DFT code for the band edges and the permittivity, and pydefect 0.10.1 for the correction", "known_error": "Twenty-four acceptors' levels were 0.26 eV from measured ones on average, and mostly too deep, and localised holes were up to 0.8 eV too deep; formation energies were 0.5 eV off for Schottky and Frenkel pairs, nearly all in halides, and a like calculation of neutral oxygen vacancies was 0.8 eV off."}, "notes": ["Charges from +1 to −1 were calculated, in a supercell of 60 atoms whose images lie 9.6 Å apart. There, at one mean-value k-point, away from Γ, VASP relaxed nine defect structures with PBEsol, and then, with r²SCAN, the best at each charge that the defect held. A relaxation stops, often at its first step in the second functional, once it is predicted to gain under 4 meV more in the first or 8 meV in the second, and that gain is counted. One that runs out of steps may have up to 50 meV left. The size correction (after Kumagai and Oba) uses a static permittivity of 10.0 to 11.3 by axis.", "The remaining notes are on the crystal's structure and ground state.", "The gap in r²SCAN is typically 20 to 30% too narrow, by our tests."], "caution": "Some of these results are doubtful; see the notes after them.", "values": {"host_band_gap_eV": 5.0, "stable_charges": [0, -1], "further_charges_may_be_stable": true, "transition_levels": [{"charges": "0/-1", "above_valence_band_eV": 1.18, "below_conduction_band_eV": 3.81, "kind": "hole localised at the defect"}], "formation_energy_with_fermi_level_at_valence_band_top_eV": {"0": 1.79, "-1": 2.97}, "formation_energy_with_fermi_level_in_mid_gap_eV": 0.47, "growth_for_these_energies": {"favours_the_defect": "most", "chemical_potentials_from_elements_at_0_K_eV": {"Mg": -4.77, "Al": -5.82}, "in_equilibrium_with": ["solid Ga₂O₃ from the Materials Project", "solid MgAs₂O₄ (structure by analogy)", "solid Mg₃(AsO₄)₂ from the Materials Project"]}, "unpaired_electrons": {"0": 1, "-1": 0}}, "structure": {"cell": {"a": 7.787, "b": 7.935, "c": 5.645}, "sites": [["Ga", "4g", 0.1559, 0.3376, 0], ["Al", "4e", 0, 0, 0.245], ["As", "4h", 0.1892, 0.6851, 0.5], ["O", "2c", 0, 0.5, 0], ["O", "4g", 0.1177, 0.8988, 0], ["O", "4h", 0.1354, 0.9082, 0.5], ["O", "8i", 0.1501, 0.1942, 0.2664]], "relaxed_in": "r²SCAN", "starting_structure": "a guess, made by putting other elements into another crystal's structure, and relaxing or resizing it with learned potentials"}, "ground_state": {"method": "r²SCAN", "program": "our DFT code", "energy_above_hull_meV_per_atom": 0, "magnetic_order": "none"}, "notes_on_the_results": {"notes": ["Aligned by the mean electrostatic potential, HSE06's valence-band top lies 0.58 eV below r²SCAN's, and its conduction-band bottom 0.35 eV above r²SCAN's, whose gap is 4.07 eV with the supercell's settings. Unless it is said below, a deep level stays put while those edges move, so its depth changes by that edge's shift.", "At the level (0/−1) the hole is localised on and around one As (one with 3 O neighbours). Its energy is taken from the orbital that it empties, in the distorted cell with that orbital filled, since r²SCAN would spread it out, and moves with the valence-band top from r²SCAN to HSE06. In our tests holes that spread this far over their neighbours came out 0.2 to 0.3 eV too deep in a cell of the usual size. It isn't known whether the defect can turn positive, since no starting structure put a second hole into the first one's distortion.", "At a charge of −1, it has 6 O at 1.96 to 2.05 Å, where Al had 6 O at 1.84 to 1.94 Å. At a charge of 0 the defect has the localised hole. 36% of its orbital is on one As, with 48% in all on four O nearby. The As's 3 bonds to O, of 1.78 to 1.83 Å, shorten by 0.08 Å. The As moves 0.19 Å relative to those neighbours.", "The following capture's numbers are only for information, and aren't settled, since the carrier is loosely trapped, and in GaN such a one's emission came out 0.8 eV too low. At a charge of 0 the defect can capture an electron from the conduction-band bottom, which frees 3.81 eV. The atoms then move, by 2.2 amu^½ Å in mass-weighted distance, and give 1.07 eV to phonons, so the emission peaks at 2.74 eV. Of that relaxation, 0.37 eV is the correction for the cell's size, mostly for the ions' polarisation beyond it. The motion and its forces are only those within the cell. By the forces that set off that motion, the phonons' mean energy is 75 meV, and so the Huang–Rhys factor is 14. That makes the band 0.67 eV wide at half its height in the cold, and 0.70 eV at 300 K. The two states' parabolas cross 1.8 eV up, which is the classical barrier to capture without light. Any error in HSE06's gap passes into these energies.", "By this method a hole also traps itself in the perfect crystal, by 0.68 eV, so no more than the rest of its depth binds it to the defect.", "With the Fermi level at the valence-band top, the formation energy is 4.04 eV at a charge of +1. By these runs that charge is never stable, and in a larger cell the defect may not keep it.", "O₂ is taken as no richer than at 1000 K and 1 bar, and all else is at 0 K. With the Fermi level less than 2.02 eV below the conduction-band bottom its energy is below zero, so it would form until it had pushed the Fermi level back.", "Only the nearest neighbours are listed, so longer bonds may be left out. HSE06 often makes so wide a gap too narrow, by a few tenths of an eV or, in the widest, by over 2 eV, so levels may lie further from one edge or both than is given, and one just inside the true gap may be missed. The edges' error also passes into the formation energies of charged states, and of those with a shallow or localised carrier."]}, "run_times": {"this_property": ["Our DFT code, r²SCAN single point (30 atoms, 24 k-points): 20 s on 4 vCPUs (Intel Xeon).", "Our DFT code, HSE06 single point with band energies (30 atoms, 16 k-points, bands at 2 k-points): 2.4 min on 16 vCPUs (Intel Xeon).", "Our DFT code, r²SCAN single point with band energies (30 atoms, 54 k-points, bands at 4 k-points): 34 s on 4 vCPUs (Intel Xeon).", "Our DFT code, r²SCAN DFPT Γ-point phonons, permittivity and Born charges with their ground state (30 atoms, 24 k-points, further k-points of its own for the field's response): 80 s on 16 vCPUs (Intel Xeon).", "pydefect, finite-size charge corrections, 16 runs: 2 to 3 s each on 4 vCPUs, summing to 40 s.", "Its runs, timed or not, include those on the perfect crystal, and any on an element, but not those behind its hull of competing phases."]}}